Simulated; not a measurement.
{"formula": "Ba3CeRu2O9", "space_group": "P6_3/mmc", "property": "orbital make-up of the electronic states", "method": {"name": "r²SCAN, with Löwdin's projections of the states", "program": "our DFT code", "known_error": "In our tests on 61 crystals, our DFT code and VASP agreed within 0.05 eV on a centre and 1 point on a share nine times in ten, but another choice of orbitals often changes a share by 10 to 60% of itself, and typically moves a centre by 0.1 eV, or by 0.3 for an early metal's d and 0.7 for a metal's p."}, "notes": ["Our DFT code projects the states on free atoms' orbitals, made orthogonal by Löwdin's method, and our own script averages over energy, so counts and shares are approximate.", "A shell's centre is the mean energy of the middle 80% of its filled states, over all its element's atoms, and its marks are the means around their 10% and 90% points. Its count includes its share of the bonds, so a formally empty shell has one too.", "What a shell has below the lowest energy that is counted, as in the 2s bands of N, O and F, is left out, so its count can be short.", "Energies are from the valence-band top, and states are counted down to −12 eV, or −17 for Ba 5p. A shell may have gaps between its marks, so its centre is a mean and needn't be a level. Weight in a distant band can pull a mark far out, and the centre too.", "The shares of the highest filled and the lowest empty state are means over any states that are degenerate with them. Those within 0.3 eV can differ, since a flatter band nearby can outweigh that state.", "The rest of the states lies in shells that aren't named, such as most elements' outer s, or in no orbital, as between the atoms. Most metals' empty p shells aren't projected on, so their neighbours' counts and shares take in part of that weight.", "The empty d shell of Ba is projected on for the shares, and not for the counts.", "The d shells of Ba and Ce are wide enough to take in part of the neighbours' states, so their weight in the filled states can be too high.", "These states are calculated without spin–orbit coupling, which would split Ba 5p and Ce 4f.", "The remaining notes are on the crystal's structure and ground state.", "r²SCAN can choose the wrong magnetic order, or give one to a crystal that really has none."], "caution": "The crystal's structure or ground state is in some doubt; see the notes after the results.", "structure": {"cell": {"a": 5.907, "c": 14.654}, "sites": [["Ba", "2b", 0, 0, 0.25], ["Ba", "4f", "1/3", "2/3", 0.1002], ["Ce", "2a", 0, 0, 0], ["Ru", "4f", "1/3", "2/3", 0.6658], ["O", "6h", 0.5096, 0.0192, 0.25], ["O", "12k", 0.1756, 0.3512, 0.5886]], "relaxed_in": "r²SCAN", "starting_structure": "a measured one from the Crystallography Open Database"}, "values": {"filled_shells": {"Ba 5p": {"electrons_per_atom": 5.9, "centre_eV": -12.6, "lower_mark_eV": -12.8, "upper_mark_eV": -11.9}, "Ce 5d": {"electrons_per_atom": 1.6, "centre_eV": -4.32, "lower_mark_eV": -6.3, "upper_mark_eV": -2.0}, "Ce 4f": {"electrons_per_atom": 1.0, "centre_eV": -2.78, "lower_mark_eV": -4.7, "upper_mark_eV": -0.4}, "Ru 4d": {"electrons_per_atom": 5.9, "centre_eV": -4.04, "lower_mark_eV": -6.5, "upper_mark_eV": -0.4}, "O 2p": {"electrons_per_atom": 4.9, "centre_eV": -3.8, "lower_mark_eV": -6.0, "upper_mark_eV": -2.0}}, "shares_within_0.3_eV_of_the_valence_band_top_percent": {"Ru 4d": 60, "O 2p": 28, "Ce 4f": 6, "Ba 5d": 3, "Ce 5d": 2, "the rest": 2}, "shares_within_0.3_eV_of_the_conduction_band_bottom_percent": {"Ru 4d": 61, "O 2p": 22, "Ce 4f": 10, "Ba 5d": 3, "Ce 5d": 2, "the rest": 2}, "shares_of_the_highest_filled_state_percent": {"Ru 4d": 57, "O 2p": 32, "Ce 4f": 8, "Ba 5d": 2, "the rest": 1}, "shares_of_the_lowest_empty_state_percent": {"Ru 4d": 65, "O 2p": 20, "Ce 4f": 5, "Ce 5d": 4, "Ba 5d": 4, "the rest": 2}}, "ground_state": {"method": "r²SCAN", "program": "our DFT code", "energy_above_hull_meV_per_atom": 0, "magnetic_order": "antiferromagnetic"}, "notes_on_the_results": {"notes": ["The highest energy at which Ba 5p holds most of the states is −12.32 eV, and the next band begins 5.50 eV above that.", "The remaining notes are on the crystal's structure and ground state.", "A distortion to a lower symmetry shifts atoms by up to 0.05 Å, which is averaged out in the structure that is given.", "Without a U, the gap in r²SCAN of a compound with moments on an open d shell can be several times too narrow.", "The ground state leaves out spin–orbit coupling, which is strong on Ru, and can change or remove the moments, and with them the order and any gap."]}, "run_times": {"this_property": ["Our DFT code, r²SCAN single point with density of states, 2 runs (60 atoms, 45 k-points, 240-point k-mesh for the density of states, spin-polarised): 14 to 16 min each on 16 vCPUs (AMD EPYC).", "Of these, the runs added for the analysis of the shells (methods run: r²SCAN) used 3.6 vCPU-hours.", "Of these, the runs added for the analysis of the band edges (methods run: r²SCAN) used 4.2 vCPU-hours.", "A calculation may also rest on runs that weren't added for it."]}}